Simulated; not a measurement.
{"formula": "Hf3TaSb", "space_group": "C2/m", "property": "Bader charges", "method": {"name": "r²SCAN, with Bader's analysis of the density", "program": "our DFT code", "known_error": "In our tests on over 100 crystals, our DFT code's and VASP's mean charges of an element differed by 0.01 e in the median, and by about 0.3 e at most, in perchlorates, where our DFT code's match a calculation with all the electrons."}, "notes": ["Sites are numbered by element in the order of the structure's list, and are given only where an element's atoms differ by 0.05 e or more.", "A Bader charge is not an oxidation state: in a salt it's usually smaller, and in an alloy it also counts how the atoms share the space.", "Our own script averages the atoms' charges, and gives any maximum of the density on a bond between two like atoms of a non-metal or metalloid to those atoms.", "Electrons between the atoms, as in an electride, count as an atom's unless the density has a maximum there.", "The values leave out spin–orbit coupling."], "structure": {"cell": {"a": 16.222, "b": 3.62, "c": 7.323, "beta": 103.32}, "sites": [["Hf", "4i", 0.0989, 0, 0.0423], ["Hf", "4i", 0.0998, 0, 0.5581], ["Hf", "4i", 0.2959, 0, 0.6604], ["Ta", "4i", 0.3002, 0, 0.1368], ["Sb", "4i", 0.4966, 0, 0.7477]], "relaxed_in": "r²SCAN", "starting_structure": "a calculated one from the Alexandria database"}, "values": {"mean_charges_e": {"Hf": 0.65, "Ta": -0.57, "Sb": -1.39}, "charges_of_unlike_sites_e": {"Hf1": 0.75, "Hf2": 0.6, "Hf3": 0.6}, "mean_basin_volumes_Å3": {"Hf": 18.3, "Ta": 22.6, "Sb": 27.1}}, "ground_state": {"method": "r²SCAN", "program": "our DFT code", "energy_above_hull_meV_per_atom": 102, "magnetic_order": "none"}, "run_times": {"this_property": ["Our DFT code, r²SCAN single point with Bader charges (10 atoms, 450 k-points): 41 s on 16 vCPUs (Intel Xeon)."]}}